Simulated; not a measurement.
{"formula": "SrPtGe", "space_group": "P2_13", "property": "electric field gradients and quadrupole couplings", "method": {"name": "r²SCAN", "program": "dft", "known_error": "These runs use's own PAW data, which differ from the ground state's."}, "notes": ["The gradients are for atoms at rest. Vzz is the tensor's principal value of largest size. A coupling is the size of eQVzz/h, for the isotope's tabulated quadrupole moment Q (Stone, IAEA, INDC(NDS)-0833, 2021).", "Spin–orbit coupling is left out, which can move the gradients at and beside Pt. In our tests it moved some heavy elements' by next to nothing, and Bi's in Bi₂Se₃ by over half.", "We haven't compared a gradient at Pt with measurement, so the known error doesn't cover it."], "caution": "Some of these results are doubtful; see the notes after them.", "values": {"sites": {"Sr": {"Vzz_1e21_V_per_m2": 0.24, "asymmetry": 0.0, "isotope": "87Sr", "quadrupole_coupling_size_MHz": 1.8, "highest_NQR_line_MHz": 0.3}, "Pt": {"Vzz_1e21_V_per_m2": 29.9, "asymmetry": 0.0, "Vzz_axis": "along ⟨111⟩"}, "Ge": {"Vzz_1e21_V_per_m2": 9.71, "asymmetry": 0.0, "isotope": "73Ge", "quadrupole_coupling_size_MHz": 46.0, "highest_NQR_line_MHz": 7.67}}}, "structure": {"cell": {"a": 6.627}, "sites": [["Sr", "4a", 0.1176, 0.1176, 0.1176], ["Pt", "4a", 0.8336, 0.8336, 0.8336], ["Ge", "4a", 0.4156, 0.4156, 0.4156]], "relaxed_in": "r²SCAN", "starting_structure": "a calculated one from the Materials Project"}, "ground_state": {"method": "r²SCAN", "program": "dft", "energy_above_hull_meV_per_atom": 0, "magnetic_order": "none"}, "notes_on_the_results": {"notes": ["Among the atoms of Pt, Vzz lies along 4 different directions.", "By Löwdin's projections in the DFT code, Pt's d orbitals hold 9.03 electrons, and dxy + dx²−y² − (dxz + dyz)/2 − dz² is −0.24, with z along the axis of Vzz. These counts move charge from anions to cations, so they compare only between sites with like neighbours, and to about 0.03 electron. A positive imbalance makes Vzz more positive, but uneven p orbitals, which aren't counted, often outweigh it.", "The gradient at Pt is what is left of large parts that cancel.", "At Sr and Ge, a coarser mesh of k-points may change the gradient by up to a quarter, or by 0.04 × 10²¹ V/m² where it is small."]}, "run_times": {"this_property": ["r²SCAN single point with electric field gradients (12 atoms, 686 k-points): 68 s on 4 vCPUs (Intel Xeon).", "r²SCAN single point with electric field gradients on a coarser k-mesh as a check (12 atoms, 432 k-points): 2.1 min on 4 vCPUs (Intel Xeon).", "r²SCAN single point (12 atoms, 432 k-points): 29 s on 4 vCPUs (AMD EPYC).", "Together these used 15 vCPU-minutes."]}}